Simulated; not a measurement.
{"pair": "S–Rb", "atomic_numbers": [16, 37], "series": ["Short-range repulsion between S and another atom", "Short-range repulsion between Rb and another atom"], "about": "The energy of two neutral atoms as they're pushed together, over that of the separate atoms in the same method. It sets how an ion scatters and slows in plasma etching, sputtering and implantation. Each value is that of the lowest electronic state found with the nuclei at rest. A real collision can be too fast to stay in that state, and can eject electrons, and in a solid the neighbours change the last few eV.", "method": "All-electron calculations in PySCF, spin-unrestricted, with scalar relativity (spin-free X2C), Gaussian nuclei, density fitting and no spin–orbit coupling. The basis is Dyall's uncontracted all-electron triple-zeta one, to which we added even-tempered diffuse functions, and d and f functions in its gaps. It has no counterpoise correction. Of the functionals, r²SCAN is the main one, and only ωB97M-V has a term for dispersion.", "search": "At each distance r²SCAN searched the spins and the numbers of filled σ, π, δ and φ orbitals, in the like double-zeta basis, with real orbitals and the symmetry C2v. It moved one electron at a time, tried the neighbouring distances' configurations and orbitals, and tried opposite spins on the two atoms. The other methods ranked up to twelve of its configurations within 2 eV of its lowest, in that basis. Its own lowest few and each of theirs were then run in the triple-zeta basis, where each method gives its lowest. They all start from r²SCAN's orbitals, so they can miss a state that it puts higher or lacks, as where Hartree–Fock would part the two spins further, or slide into another of the same symmetry. No solution's stability was tested, so one may be a saddle point, and too high. For each free atom, up to eight within 2 eV were run in every method. A d-block atom was also run from every high-spin filling of its s and d orbitals, and of their hybrids. Under about 100 eV, Hartree–Fock then made a like search of its own for the pair, and gives the lower of its two results. MP2 and CCSD(T) weren't run on that search's states.", "correlated_methods": "CCSD(T) is unrestricted MP2 in the triple-zeta basis, plus the difference between CCSD(T) and MP2 in the double-zeta one, without its highest empty orbitals. For the pair it's the lowest over the configurations that are lowest in r²SCAN, ωB97M-V or MP2. A run with an amplitude over 0.6 has broken down, and isn't counted, for the pair or for an atom. CCSD(T) also needs the same Hartree–Fock determinant in both bases. So under 100 eV it isn't given where a jump in the difference between their MP2 correlation energies suggests otherwise, as at about 0.2% of points. MP2 and CCSD(T) correlate the outer 15 of the 53 electrons, and are given only at distances where a gap still lies between those and the rest. In MP2 tests of four heavy pairs that freeze shallow shells, that raised the repulsion by up to 4% at 20 to 110 eV, and by up to 16% at a few eV.", "formulas": "ZBL, Kr–C and Molière aren't calculations of this pair. They're the general screened Coulomb formulas that simulators of sputtering and implantation use, with the last two on Firsov's screening length, as in SDTrimSP's manual (Mutzke et al., report IPP 2019-02).", "numerical_checks": "A sample of 89 pairs was searched again, about twice as widely. Atoms with open d shells are the hardest to search, and there is one such atom in 39 of those pairs, and two in 14. Of the sample's 1845 distances, the second search was over 0.05 eV lower at 5 (at worst by 0.08 eV, for Mg–La at 2.2 Å, or 4% of its energy of 2.11 eV), and the first at 4 (at worst by 0.12 eV, for Br–Zr at 2 Å, or 7.1% of its energy of -1.67 eV). At 24 test geometries of 12 pairs, a much finer grid, exact integrals on the same density, and dropping fewer nearly dependent functions each moved r²SCAN's repulsion by at most 0.004 eV, and at most 0.7%.", "lab_check": "This sort of pair hasn't been checked against measurements, which we have only for pairs of noble gases. Pairs of noble gases missed our check against 26 curves of 14 pairs, which were fitted to the scattering of fast beams between 1954 and 1974, and mostly come from one review (Leonas, Sov. Phys. Usp. 15, 266 (1973)). At the middles of those curves, from 0.4 to 78 eV, r²SCAN's closest approach is off by a mean 5.4% (the mark was 5%, the signed mean is +3.7% and the worst 13%), CCSD(T)'s by 5.4% and the ZBL formula's by 9.7%. In its changes between pairs, of a mean 0.61 Å, r²SCAN is off by 21% (the mark was a third), with the right sign in 219 of the 222 over 0.1 Å.", "free_atoms_in_r²SCAN": {"S": {"spin": 2, "highest_filled_level_eV": -6.39}, "Rb": {"spin": 1, "highest_filled_level_eV": -2.49}}, "energies_eV": [{"distance_Å": 0.2, "r²SCAN": 10948.1, "LDA": 10926.4, "PBE0": 10944.6, "ωB97M-V": 10949.7, "Hartree–Fock": 10966.2, "MP2": 10960.6, "CCSD(T)": 10961.9, "ZBL": 10709.8, "Kr–C": 10669.4, "Molière": 10352.2}, {"distance_Å": 0.25, "r²SCAN": 6717.4, "LDA": 6700.9, "PBE0": 6714.6, "ωB97M-V": 6718.9, "Hartree–Fock": 6729.6, "MP2": 6725.5, "CCSD(T)": 6726.5, "ZBL": 6619.6, "Kr–C": 6662.7, "Molière": 6598.0}, {"distance_Å": 0.3, "r²SCAN": 4373.5, "LDA": 4359.9, "PBE0": 4371.4, "ωB97M-V": 4374.9, "Hartree–Fock": 4383.5, "MP2": 4379.2, "CCSD(T)": 4380.1, "ZBL": 4329.5, "Kr–C": 4402.4, "Molière": 4490.3}, {"distance_Å": 0.35, "r²SCAN": 3010.4, "LDA": 2998.3, "PBE0": 3008.6, "ωB97M-V": 3011.7, "Hartree–Fock": 3019.9, "MP2": 3015.3, "CCSD(T)": 3016.3, "ZBL": 2952.9, "Kr–C": 3027.5, "Molière": 3199.2}, {"distance_Å": 0.4, "r²SCAN": 2171.4, "LDA": 2160.3, "PBE0": 2170.0, "ωB97M-V": 2172.7, "Hartree–Fock": 2181.7, "MP2": 2177.1, "CCSD(T)": 2178.1, "ZBL": 2081.1, "Kr–C": 2145.9, "Molière": 2355.2}, {"distance_Å": 0.45, "r²SCAN": 1602.4, "LDA": 1592.4, "PBE0": 1601.4, "ωB97M-V": 1603.6, "Hartree–Fock": 1613.6, "MP2": 1608.9, "CCSD(T)": 1609.8, "ZBL": 1506.0, "Kr–C": 1558.2, "Molière": 1775.7}, {"distance_Å": 0.5, "r²SCAN": 1177.5, "LDA": 1169.8, "PBE0": 1176.7, "ωB97M-V": 1178.6, "Hartree–Fock": 1184.6, "MP2": 1181.1, "CCSD(T)": 1181.8, "ZBL": 1113.7, "Kr–C": 1154.3, "Molière": 1362.9}, {"distance_Å": 0.6, "r²SCAN": 663.7, "LDA": 658.5, "PBE0": 663.5, "ωB97M-V": 664.9, "Hartree–Fock": 669.2, "MP2": 666.0, "CCSD(T)": 666.5, "ZBL": 641.1, "Kr–C": 664.7, "Molière": 833.6}, {"distance_Å": 0.7, "r²SCAN": 409.8, "LDA": 405.7, "PBE0": 409.8, "ωB97M-V": 410.9, "Hartree–Fock": 415.0, "MP2": 411.9, "CCSD(T)": 412.4, "ZBL": 388.8, "Kr–C": 402.7, "Molière": 527.7}, {"distance_Å": 0.8, "r²SCAN": 269.9, "LDA": 266.4, "PBE0": 269.9, "ωB97M-V": 271.0, "Hartree–Fock": 275.1, "MP2": 271.8, "CCSD(T)": 272.3, "ZBL": 245.0, "Kr–C": 253.6, "Molière": 341.9}, {"distance_Å": 0.9, "r²SCAN": 181.7, "LDA": 178.5, "PBE0": 181.7, "ωB97M-V": 182.4, "Hartree–Fock": 187.1, "MP2": 183.4, "CCSD(T)": 183.9, "ZBL": 159.1, "Kr–C": 164.5, "Molière": 225.2}, {"distance_Å": 1.0, "r²SCAN": 122.0, "LDA": 119.0, "PBE0": 121.9, "ωB97M-V": 122.5, "Hartree–Fock": 126.9, "MP2": 123.4, "CCSD(T)": 123.9, "ZBL": 105.8, "Kr–C": 109.2, "Molière": 150.3}, {"distance_Å": 1.1, "r²SCAN": 80.96, "LDA": 78.23, "PBE0": 80.76, "ωB97M-V": 81.31, "Hartree–Fock": 84.96, "MP2": 81.94, "CCSD(T)": 82.28, "ZBL": 71.84, "Kr–C": 73.77, "Molière": 101.3}, {"distance_Å": 1.2, "r²SCAN": 53.15, "LDA": 50.82, "PBE0": 52.99, "ωB97M-V": 53.44, "Hartree–Fock": 56.7, "MP2": 53.93, "CCSD(T)": 54.25, "ZBL": 49.64, "Kr–C": 50.55, "Molière": 68.88}, {"distance_Å": 1.3, "r²SCAN": 35.02, "LDA": 33.02, "PBE0": 34.9, "ωB97M-V": 35.26, "Hartree–Fock": 38.19, "MP2": 35.64, "CCSD(T)": 35.95, "ZBL": 34.86, "Kr–C": 35.03, "Molière": 47.15}, {"distance_Å": 1.4, "r²SCAN": 23.32, "LDA": 21.58, "PBE0": 23.22, "ωB97M-V": 23.52, "Hartree–Fock": 26.17, "MP2": 23.84, "CCSD(T)": 24.11, "ZBL": 24.83, "Kr–C": 24.49, "Molière": 32.47}, {"distance_Å": 1.5, "r²SCAN": 15.81, "LDA": 14.26, "PBE0": 15.73, "ωB97M-V": 15.97, "Hartree–Fock": 18.39, "MP2": 16.24, "CCSD(T)": 16.48, "ZBL": 17.93, "Kr–C": 17.24, "Molière": 22.48}, {"distance_Å": 1.6, "r²SCAN": 10.49, "LDA": 9.262, "PBE0": 10.55, "ωB97M-V": 10.81, "Hartree–Fock": 13.29, "MP2": 11.24, "CCSD(T)": 11.43, "ZBL": 13.11, "Kr–C": 12.21, "Molière": 15.63}, {"distance_Å": 1.8, "r²SCAN": 3.975, "LDA": 2.982, "PBE0": 4.051, "ωB97M-V": 4.238, "Hartree–Fock": 6.645, "MP2": 4.518, "CCSD(T)": 4.763, "ZBL": 7.244, "Kr–C": 6.212, "Molière": 7.642}, {"distance_Å": 2.0, "r²SCAN": 0.544, "LDA": -0.241, "PBE0": 0.621, "ωB97M-V": 0.69, "Hartree–Fock": 2.719, "MP2": 0.998, "CCSD(T)": 1.16, "ZBL": 4.161, "Kr–C": 3.207, "Molière": 3.783}, {"distance_Å": 2.2, "r²SCAN": -1.278, "LDA": -1.87, "PBE0": -1.181, "ωB97M-V": -1.21, "Hartree–Fock": 0.505, "MP2": -0.905, "CCSD(T)": -0.791, "ZBL": 2.467, "Kr–C": 1.674, "Molière": 1.892}, {"distance_Å": 2.4, "r²SCAN": -2.181, "LDA": -2.615, "PBE0": -2.06, "ωB97M-V": -2.162, "Hartree–Fock": -0.667, "MP2": -1.861, "CCSD(T)": -1.776, "ZBL": 1.501, "Kr–C": 0.881, "Molière": 0.954}], "closest_approach": {"about": "The turning point of a head-on collision with that energy in the centre-of-mass frame, by interpolating each method's energies.", "values": [{"energy_eV": 1, "distance_Å": {"r²SCAN": 1.965, "LDA": 1.906, "PBE0": 1.97, "ωB97M-V": 1.976, "Hartree–Fock": 2.144, "MP2": 2.0, "CCSD(T)": 2.013, "ZBL": 2.57, "Kr–C": 2.36, "Molière": 2.386}, "formulas'_errors_in_%_of_r²SCAN's_distance": {"ZBL": 30.8, "Kr–C": 20.1, "Molière": 21.5}, "of_the_methods_but_Hartree–Fock": {"spread_in_%_of_r²SCAN's_distance": 5.4, "against_ZBL": "all stop the atoms closer together"}}, {"energy_eV": 3, "distance_Å": {"r²SCAN": 1.845, "LDA": 1.799, "PBE0": 1.849, "ωB97M-V": 1.857, "Hartree–Fock": 1.981, "MP2": 1.871, "CCSD(T)": 1.883, "ZBL": 2.124, "Kr–C": 2.02, "Molière": 2.067}, "formulas'_errors_in_%_of_r²SCAN's_distance": {"ZBL": 15.1, "Kr–C": 9.5, "Molière": 12.0}, "of_the_methods_but_Hartree–Fock": {"spread_in_%_of_r²SCAN's_distance": 4.5, "against_ZBL": "all stop the atoms closer together"}}, {"energy_eV": 10, "distance_Å": {"r²SCAN": 1.611, "LDA": 1.583, "PBE0": 1.613, "ωB97M-V": 1.619, "Hartree–Fock": 1.685, "MP2": 1.629, "CCSD(T)": 1.634, "ZBL": 1.689, "Kr–C": 1.659, "Molière": 1.724}, "formulas'_errors_in_%_of_r²SCAN's_distance": {"ZBL": 4.9, "Kr–C": 2.9, "Molière": 7.0}, "of_the_methods_but_Hartree–Fock": {"spread_in_%_of_r²SCAN's_distance": 3.2, "against_ZBL": "all stop the atoms closer together"}}, {"energy_eV": 30, "distance_Å": {"r²SCAN": 1.338, "LDA": 1.322, "PBE0": 1.337, "ωB97M-V": 1.34, "Hartree–Fock": 1.363, "MP2": 1.342, "CCSD(T)": 1.345, "ZBL": 1.344, "Kr–C": 1.343, "Molière": 1.421}, "formulas'_errors_in_%_of_r²SCAN's_distance": {"ZBL": 0.5, "Kr–C": 0.4, "Molière": 6.3}, "of_the_methods_but_Hartree–Fock": {"spread_in_%_of_r²SCAN's_distance": 1.7, "against_ZBL": "they disagree on the sign"}}, {"energy_eV": 100, "distance_Å": {"r²SCAN": 1.049, "LDA": 1.042, "PBE0": 1.048, "ωB97M-V": 1.05, "Hartree–Fock": 1.06, "MP2": 1.052, "CCSD(T)": 1.053, "ZBL": 1.014, "Kr–C": 1.022, "Molière": 1.103}, "formulas'_errors_in_%_of_r²SCAN's_distance": {"ZBL": -3.3, "Kr–C": -2.5, "Molière": 5.2}, "of_the_methods_but_Hartree–Fock": {"spread_in_%_of_r²SCAN's_distance": 1.0, "against_ZBL": "all stop the atoms farther apart"}}, {"energy_eV": 300, "distance_Å": {"r²SCAN": 0.774, "LDA": 0.771, "PBE0": 0.774, "ωB97M-V": 0.775, "Hartree–Fock": 0.778, "MP2": 0.776, "CCSD(T)": 0.776, "ZBL": 0.755, "Kr–C": 0.763, "Molière": 0.831}, "formulas'_errors_in_%_of_r²SCAN's_distance": {"ZBL": -2.4, "Kr–C": -1.4, "Molière": 7.4}, "of_the_methods_but_Hartree–Fock": {"spread_in_%_of_r²SCAN's_distance": 0.6, "against_ZBL": "all stop the atoms farther apart"}}, {"energy_eV": 1000, "distance_Å": {"r²SCAN": 0.527, "LDA": 0.526, "PBE0": 0.527, "ωB97M-V": 0.527, "Hartree–Fock": 0.528, "MP2": 0.528, "CCSD(T)": 0.528, "ZBL": 0.519, "Kr–C": 0.525, "Molière": 0.562}, "formulas'_errors_in_%_of_r²SCAN's_distance": {"ZBL": -1.6, "Kr–C": -0.4, "Molière": 6.6}, "of_the_methods_but_Hartree–Fock": {"spread_in_%_of_r²SCAN's_distance": 0.3, "against_ZBL": "all stop the atoms farther apart"}}, {"energy_eV": 3000, "distance_Å": {"r²SCAN": 0.3505, "LDA": 0.3499, "PBE0": 0.3504, "ωB97M-V": 0.3506, "Hartree–Fock": 0.351, "MP2": 0.3507, "CCSD(T)": 0.3508, "ZBL": 0.3478, "Kr–C": 0.3513, "Molière": 0.3601}, "formulas'_errors_in_%_of_r²SCAN's_distance": {"ZBL": -0.8, "Kr–C": 0.2, "Molière": 2.7}, "of_the_methods_but_Hartree–Fock": {"spread_in_%_of_r²SCAN's_distance": 0.2, "against_ZBL": "all stop the atoms farther apart"}}]}, "momentum_transfer_cross_section": {"about": "The classical scattering integral of 1 − cos θ over the impact area, at that energy in the centre-of-mass frame, by our own quadrature. A calculated curve counts only where it's positive, so the pair's attraction is left out. The nuclear stopping is the energy that the moving atom loses to one at rest, integrated over the impact area, and so is that area times half its loss in a head-on collision. It's for the elements' mean masses, and leaves out electronic stopping.", "values": [{"energy_eV": 100, "area_Å²": {"r²SCAN": 4.06, "LDA": 4.0, "PBE0": 4.05, "ωB97M-V": 4.07, "Hartree–Fock": 4.14, "MP2": 4.08, "CCSD(T)": 4.09, "ZBL": 3.85, "Kr–C": 3.9, "Molière": 4.49}, "formulas'_errors_in_%_of_r²SCAN's_area": {"ZBL": -5.2, "Kr–C": -3.9, "Molière": 10.6}, "nuclear_stopping": {"S on Rb": {"energy_in_the_laboratory_eV": 138, "eV_Å²": {"r²SCAN": 221.0, "ZBL": 210.0}}, "Rb on S": {"energy_in_the_laboratory_eV": 367, "eV_Å²": {"r²SCAN": 590.0, "ZBL": 560.0}}}}, {"energy_eV": 300, "area_Å²": {"r²SCAN": 2.38, "LDA": 2.35, "PBE0": 2.37, "ωB97M-V": 2.38, "Hartree–Fock": 2.41, "MP2": 2.39, "CCSD(T)": 2.39, "ZBL": 2.21, "Kr–C": 2.25, "Molière": 2.66}, "formulas'_errors_in_%_of_r²SCAN's_area": {"ZBL": -7.2, "Kr–C": -5.3, "Molière": 12.1}, "nuclear_stopping": {"S on Rb": {"energy_in_the_laboratory_eV": 413, "eV_Å²": {"r²SCAN": 389.0, "ZBL": 361.0}}, "Rb on S": {"energy_in_the_laboratory_eV": 1100, "eV_Å²": {"r²SCAN": 1040.0, "ZBL": 962.0}}}}, {"energy_eV": 1000, "area_Å²": {"r²SCAN": 1.13, "LDA": 1.12, "PBE0": 1.13, "ωB97M-V": 1.13, "Hartree–Fock": 1.13, "MP2": 1.13, "CCSD(T)": 1.13, "ZBL": 1.09, "Kr–C": 1.11, "Molière": 1.31}, "formulas'_errors_in_%_of_r²SCAN's_area": {"ZBL": -3.3, "Kr–C": -1.0, "Molière": 16.2}, "nuclear_stopping": {"S on Rb": {"energy_in_the_laboratory_eV": 1375, "eV_Å²": {"r²SCAN": 614.0, "ZBL": 594.0}}, "Rb on S": {"energy_in_the_laboratory_eV": 3666, "eV_Å²": {"r²SCAN": 1640.0, "ZBL": 1580.0}}}}, {"energy_eV": 3000, "area_Å²": {"r²SCAN": 0.533, "LDA": 0.531, "PBE0": 0.533, "ωB97M-V": 0.534, "Hartree–Fock": 0.535, "MP2": 0.535, "CCSD(T)": 0.535, "ZBL": 0.516, "Kr–C": 0.528, "Molière": 0.582}, "formulas'_errors_in_%_of_r²SCAN's_area": {"ZBL": -3.3, "Kr–C": -1.0, "Molière": 9.1}, "nuclear_stopping": {"S on Rb": {"energy_in_the_laboratory_eV": 4125, "eV_Å²": {"r²SCAN": 873.0, "ZBL": 844.0}}, "Rb on S": {"energy_in_the_laboratory_eV": 10998, "eV_Å²": {"r²SCAN": 2330.0, "ZBL": 2250.0}}}}]}, "electronic_states": {"about": "In r²SCAN. The screening is the energy as a share of the bare nuclei's repulsion. The spin is the excess of electrons with one spin over those with the other, or 2S. Where S² is well over S(S + 1), the determinant mixes several spin states, and its spin needn't be the true ground state's. Other methods' spins are given where their lowest configuration's differs. A dipole is positive if the second atom's end is. The next configuration's energy is over the lowest's, and is given only where one that was run lies within 1 eV. It has to differ in its numbers of σ, π, δ or φ electrons, or of doubly filled orbitals.", "values": [{"distance_Å": 0.2, "screening": 0.257, "electrons": "21 σ, 24 π, 8 δ", "spin": 1, "S²": 0.75, "highest_filled_level_eV": -4.88, "dipole_D": -1.88, "starts_tried": 7}, {"distance_Å": 0.25, "screening": 0.197, "electrons": "22 σ, 24 π, 7 δ", "spin": 1, "S²": 0.75, "highest_filled_level_eV": -5.76, "dipole_D": -1.36, "next_configuration_eV": 0.24, "starts_tried": 8}, {"distance_Å": 0.3, "screening": 0.154, "electrons": "22 σ, 24 π, 7 δ", "spin": 1, "S²": 0.75, "highest_filled_level_eV": -6.27, "dipole_D": -2.16, "next_configuration_eV": 0.96, "starts_tried": 8}, {"distance_Å": 0.35, "screening": 0.124, "electrons": "22 σ, 23 π, 8 δ", "spin": 1, "S²": 0.75, "highest_filled_level_eV": -5.09, "dipole_D": -0.63, "next_configuration_eV": 0.48, "starts_tried": 8}, {"distance_Å": 0.4, "screening": 0.102, "electrons": "22 σ, 23 π, 8 δ", "spin": 1, "S²": 0.75, "highest_filled_level_eV": -4.11, "dipole_D": -0.41, "starts_tried": 9}, {"distance_Å": 0.45, "screening": 0.0846, "electrons": "22 σ, 23 π, 8 δ", "spin": 1, "S²": 0.75, "highest_filled_level_eV": -3.34, "dipole_D": -0.57, "starts_tried": 16}, {"distance_Å": 0.5, "screening": 0.0691, "electrons": "23 σ, 22 π, 8 δ", "spin": 3, "S²": 3.76, "highest_filled_level_eV": -3.6, "dipole_D": 1.05, "next_configuration_eV": 0.23, "starts_tried": 22}, {"distance_Å": 0.6, "screening": 0.0467, "electrons": "24 σ, 22 π, 7 δ", "spin": 3, "S²": 3.76, "highest_filled_level_eV": -4.18, "dipole_D": 2.69, "starts_tried": 17}, {"distance_Å": 0.7, "screening": 0.0336, "electrons": "24 σ, 22 π, 7 δ", "spin": 3, "S²": 3.76, "highest_filled_level_eV": -3.29, "dipole_D": 2.88, "next_configuration_eV": 0.41, "starts_tried": 22}, {"distance_Å": 0.8, "screening": 0.0253, "electrons": "24 σ, 23 π, 6 δ", "spin": 3, "S²": 3.76, "highest_filled_level_eV": -3.5, "dipole_D": 2.49, "next_configuration_eV": 0.32, "starts_tried": 19}, {"distance_Å": 0.9, "screening": 0.0192, "electrons": "24 σ, 24 π, 5 δ", "spin": 1, "S²": 0.75, "highest_filled_level_eV": -3.1, "dipole_D": 2.03, "starts_tried": 15}, {"distance_Å": 1.0, "screening": 0.0143, "electrons": "24 σ, 24 π, 5 δ", "spin": 1, "S²": 0.75, "highest_filled_level_eV": -2.04, "dipole_D": 1.85, "next_configuration_eV": 0.76, "starts_tried": 9}, {"distance_Å": 1.1, "screening": 0.0104, "electrons": "25 σ, 24 π, 4 δ", "spin": 1, "S²": 0.75, "highest_filled_level_eV": -2.54, "dipole_D": 0.27, "next_configuration_eV": 0.22, "starts_tried": 8}, {"distance_Å": 1.2, "screening": 0.00748, "electrons": "25 σ, 24 π, 4 δ", "spin": 1, "S²": 0.75, "highest_filled_level_eV": -2.51, "dipole_D": 0.64, "next_configuration_eV": 0.84, "starts_tried": 8}, {"distance_Å": 1.3, "screening": 0.00534, "electrons": "25 σ, 24 π, 4 δ", "spin": 1, "S²": 0.75, "highest_filled_level_eV": -2.5, "dipole_D": 0.85, "starts_tried": 8}, {"distance_Å": 1.4, "screening": 0.00383, "electrons": "25 σ, 24 π, 4 δ", "spin": 1, "S²": 0.75, "highest_filled_level_eV": -2.51, "dipole_D": 0.84, "starts_tried": 8}, {"distance_Å": 1.5, "screening": 0.00278, "electrons": "25 σ, 24 π, 4 δ", "spin": 1, "S²": 0.75, "highest_filled_level_eV": -2.56, "dipole_D": -0.19, "starts_tried": 8}, {"distance_Å": 1.6, "screening": 0.00197, "electrons": "25 σ, 24 π, 4 δ", "spin": 1, "S²": 0.75, "highest_filled_level_eV": -2.35, "dipole_D": 0.15, "starts_tried": 8}, {"distance_Å": 1.8, "screening": 0.000839, "electrons": "25 σ, 24 π, 4 δ", "spin": 1, "S²": 0.76, "highest_filled_level_eV": -3.2, "dipole_D": 3.86, "starts_tried": 6}, {"distance_Å": 2.0, "screening": 0.000128, "electrons": "25 σ, 24 π, 4 δ", "spin": 1, "S²": 0.76, "highest_filled_level_eV": -4.21, "dipole_D": 5.82, "starts_tried": 6}, {"distance_Å": 2.2, "screening": -0.00033, "electrons": "25 σ, 24 π, 4 δ", "spin": 1, "S²": 0.76, "highest_filled_level_eV": -4.61, "dipole_D": 7.04, "starts_tried": 6}, {"distance_Å": 2.4, "screening": -0.000614, "electrons": "25 σ, 24 π, 4 δ", "spin": 1, "S²": 0.76, "highest_filled_level_eV": -4.31, "dipole_D": 8.09, "next_configuration_eV": 0.47, "starts_tried": 7}]}, "convergence_with_the_basis": [{"distance_Å": 0.35, "r²SCAN_eV": {"double_zeta": 3034.7, "triple_zeta": 3010.4, "quadruple_zeta": 3008.3}, "triple_over_quadruple_in_%": 0.1}, {"distance_Å": 0.8, "r²SCAN_eV": {"double_zeta": 272.1, "triple_zeta": 269.9, "quadruple_zeta": 269.5}, "triple_over_quadruple_in_%": 0.2}, {"distance_Å": 1.3, "r²SCAN_eV": {"double_zeta": 35.45, "triple_zeta": 35.02, "quadruple_zeta": 34.96}, "triple_over_quadruple_in_%": 0.2}, {"distance_Å": 1.8, "r²SCAN_eV": {"double_zeta": 4.012, "triple_zeta": 3.975, "quadruple_zeta": 3.946}, "triple_over_quadruple_in_%": 0.8}], "against_VASP": {"about": "How close VASP's PAW files can come. These are other runs than those above: r²SCAN without spin and with Fermi smearing of 0.3 eV, for the pair and its atoms, so that both codes treat spin and occupations alike. The values are free energies. VASP had its PBE-made files, a cubic box of 11 Å and the stated cutoff. Its error is against PySCF with all electrons, and includes those of its frozen cores, its overlapping spheres, its cutoff and its box, and that of PySCF's basis. The box's reached 3.5% in tests with Cs, at 3 eV. VASP's error is given as a percentage only where the all-electron repulsion is over 3 eV. A null is a run that didn't converge or finish, as VASP's may not where its spheres overlap far.", "values": [{"distance_Å": 0.8, "all_electrons_eV": 269.8, "VASP_eV": {"S and Rb_pv at 400 eV": 149.5, "S and Rb_sv at 400 eV": 216.0, "S_h and Rb_sv_GW at 900 eV": 259.8}, "error_in_%": {"S and Rb_pv at 400 eV": -44.6, "S and Rb_sv at 400 eV": -19.9, "S_h and Rb_sv_GW at 900 eV": -3.7}}, {"distance_Å": 0.9, "all_electrons_eV": 181.4, "VASP_eV": {"S and Rb_pv at 400 eV": 102.1, "S and Rb_sv at 400 eV": 151.4, "S_h and Rb_sv_GW at 900 eV": 181.7}, "error_in_%": {"S and Rb_pv at 400 eV": -43.7, "S and Rb_sv at 400 eV": -16.5, "S_h and Rb_sv_GW at 900 eV": 0.2}}, {"distance_Å": 1.0, "all_electrons_eV": 121.5, "VASP_eV": {"S and Rb_pv at 400 eV": 70.62, "S and Rb_sv at 400 eV": 105.8, "S_h and Rb_sv_GW at 900 eV": 121.9}, "error_in_%": {"S and Rb_pv at 400 eV": -41.9, "S and Rb_sv at 400 eV": -12.9, "S_h and Rb_sv_GW at 900 eV": 0.4}}, {"distance_Å": 1.1, "all_electrons_eV": 80.37, "VASP_eV": {"S and Rb_pv at 400 eV": 49.74, "S and Rb_sv at 400 eV": 72.96, "S_h and Rb_sv_GW at 900 eV": 80.64}, "error_in_%": {"S and Rb_pv at 400 eV": -38.1, "S and Rb_sv at 400 eV": -9.2, "S_h and Rb_sv_GW at 900 eV": 0.3}}, {"distance_Å": 1.2, "all_electrons_eV": 52.73, "VASP_eV": {"S and Rb_pv at 400 eV": 35.77, "S and Rb_sv at 400 eV": 49.79, "S_h and Rb_sv_GW at 900 eV": 53.02}, "error_in_%": {"S and Rb_pv at 400 eV": -32.2, "S and Rb_sv at 400 eV": -5.6, "S_h and Rb_sv_GW at 900 eV": 0.5}}, {"distance_Å": 1.3, "all_electrons_eV": 34.63, "VASP_eV": {"S and Rb_pv at 400 eV": 26.25, "S and Rb_sv at 400 eV": 33.8, "S_h and Rb_sv_GW at 900 eV": 34.88}, "error_in_%": {"S and Rb_pv at 400 eV": -24.2, "S and Rb_sv at 400 eV": -2.4, "S_h and Rb_sv_GW at 900 eV": 0.7}}, {"distance_Å": 1.4, "all_electrons_eV": 22.93, "VASP_eV": {"S and Rb_pv at 400 eV": 19.58, "S and Rb_sv at 400 eV": 22.95, "S_h and Rb_sv_GW at 900 eV": 23.08}, "error_in_%": {"S and Rb_pv at 400 eV": -14.6, "S and Rb_sv at 400 eV": 0.1, "S_h and Rb_sv_GW at 900 eV": 0.7}}, {"distance_Å": 1.5, "all_electrons_eV": 15.34, "VASP_eV": {"S and Rb_pv at 400 eV": 14.69, "S and Rb_sv at 400 eV": 15.62, "S_h and Rb_sv_GW at 900 eV": 15.4}, "error_in_%": {"S and Rb_pv at 400 eV": -4.2, "S and Rb_sv at 400 eV": 1.8, "S_h and Rb_sv_GW at 900 eV": 0.4}}, {"distance_Å": 1.6, "all_electrons_eV": 10.15, "VASP_eV": {"S and Rb_pv at 400 eV": 10.81, "S and Rb_sv at 400 eV": 10.48, "S_h and Rb_sv_GW at 900 eV": 10.2}, "error_in_%": {"S and Rb_pv at 400 eV": 6.5, "S and Rb_sv at 400 eV": 3.2, "S_h and Rb_sv_GW at 900 eV": 0.5}}, {"distance_Å": 1.8, "all_electrons_eV": 3.753, "VASP_eV": {"S and Rb_pv at 400 eV": 4.883, "S and Rb_sv at 400 eV": 3.984, "S_h and Rb_sv_GW at 900 eV": 3.8}, "error_in_%": {"S and Rb_pv at 400 eV": 30.1, "S and Rb_sv at 400 eV": 6.1, "S_h and Rb_sv_GW at 900 eV": 1.3}}, {"distance_Å": 2.0, "all_electrons_eV": 0.396, "VASP_eV": {"S and Rb_pv at 400 eV": 1.169, "S and Rb_sv at 400 eV": 0.538, "S_h and Rb_sv_GW at 900 eV": 0.454}}]}, "run_times": ["a free atom's levels in PySCF, in r²SCAN and then Hartree–Fock, to choose its frozen core, 2 runs (1 atoms): 3 to 5 s each on 16 vCPUs (AMD EPYC).", "all-electron runs of a free atom in PySCF: a search of its configurations in r²SCAN, and then LDA, PBE0, ωB97M-V, Hartree–Fock, MP2 and CCSD(T), 2 runs (1 atoms): 8 to 30 s each on 16 vCPUs (AMD EPYC, Intel Xeon).", "all-electron runs of the pair at each distance in PySCF: a search of its configurations in r²SCAN, and then LDA, PBE0, ωB97M-V, Hartree–Fock, MP2 and CCSD(T) (2 atoms): 980 s on 32 vCPUs (Intel Xeon).", "a search of the pair's configurations, in all-electron Hartree–Fock in PySCF (2 atoms): 463 s on 16 vCPUs (AMD EPYC).", "all-electron r²SCAN single points without spin in PySCF, of the pair and its atoms (2 atoms): 42 s on 16 vCPUs (AMD EPYC)."]}